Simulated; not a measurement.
{"formula": "Fr2LiYbBr6", "space_group": "Fm-3m", "property": "Bader charges", "method": {"name": "r²SCAN+rVV10, with Bader's analysis of the density", "program": "our DFT code", "known_error": "In our tests on over 100 crystals, our DFT code's and VASP's mean charges of an element differed by 0.01 e in the median, and by about 0.3 e at most, in perchlorates, where our DFT code's match a calculation with all the electrons."}, "notes": ["A Bader charge is not an oxidation state: in a salt it's usually smaller, and in an alloy it also counts how the atoms share the space.", "Our own script averages the atoms' charges, and gives any maximum of the density on a bond between two like atoms of a non-metal or metalloid to those atoms.", "The values leave out spin–orbit coupling.", "The remaining notes are on the crystal's structure and ground state.", "Nearly all the compounds of Fr from which the hull is built are copies of like elements' compounds, so a missing competing phase is likelier than usual.", "r²SCAN binds trivalent Yb too weakly, by about 0.6 eV for each Yb atom beyond its usual error, and divalent YbCl₂ by 0.4, in our tests against measurement. It also puts Yb's filled 4f levels too high, which narrows the gap of a compound of divalent Yb or closes it.", "Beside the open 4f shell of trivalent Ce, Eu or Yb, the gap in r²SCAN+rVV10 usually opens at the 4f levels, and was 4 to 8 times too narrow in our tests on five oxides.", "r²SCAN+rVV10 can choose the wrong magnetic order, or give one to a crystal that really has none."], "caution": "The crystal's structure or ground state is in some doubt; see the notes after the results.", "values": {"mean_charges_e": {"Fr": 0.86, "Li": 0.92, "Yb": 1.93, "Br": -0.76}, "mean_basin_volumes_Å3": {"Fr": 41.5, "Li": 4.0, "Yb": 14.5, "Br": 38.0}}, "structure": {"cell": {"a": 10.967}, "sites": [["Fr", "8c", 0.25, 0.25, 0.25], ["Li", "4a", 0, 0, 0], ["Yb", "4b", 0.5, 0.5, 0.5], ["Br", "24e", 0.2493, 0, 0]], "relaxed_in": "r²SCAN+rVV10", "starting_structure": "a guess, made by putting other elements into another crystal's structure, with its cell estimated from like compounds, by learned potentials and a fit to DFT's volumes"}, "ground_state": {"method": "r²SCAN+rVV10", "program": "our DFT code", "energy_above_hull_meV_per_atom": 0, "magnetic_order": "antiferromagnetic"}, "notes_on_the_results": {"notes": ["The remaining notes are on the crystal's structure and ground state.", "A distortion to a lower symmetry strains the crystal by up to 0.8%, which is averaged out in the structure that is given."]}, "run_times": {"this_property": ["Our DFT code, r²SCAN+rVV10 single point with Bader charges (20 atoms, 64 k-points, spin-polarised): 53 s on 16 vCPUs (Intel Xeon)."]}}